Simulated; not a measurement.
{"formula": "TlPbI3", "space_group": "Cmcm", "property": "surface energy and band edges", "of": {"face": "(0 1 0)", "termination": "half a plane of Tl, with 2 I at 1.62 Å beneath it as cut"}, "method": {"name": "r²SCAN+rVV10 on a slab, with HSE06 for the band edges that are marked so", "program": "dft", "known_error": "In our tests on ten faces, ionisation energies were on average 0.4 eV off in HSE06 and 0.8 in r²SCAN, and up to 1.1 and 1.7 too low (MgO), and seven faces' affinities 0.3 and 0.4 eV off on average, and up to 0.9 and 1.2; the surface energy is untested."}, "notes": ["The cut leaves half of one plane on each side, and a face that ends in a whole plane can have very different values.", "The cut breaks 14.7 Tl–I (3.58 Å) bonds per nm², for the two new faces together.", "The slab is bare and stoichiometric. A learned potential (PET-OMat) chose its cut and starting positions, from which r²SCAN+rVV10 relaxed it, with its middle held. A reconstruction may have been missed.", "The remaining notes are on the crystal's structure and ground state.", "Without spin–orbit coupling, the gap in r²SCAN+rVV10 of a halide of Tl or Pb is typically about 10% too narrow.", "With spin–orbit coupling a gap in r²SCAN+rVV10 is usually too narrow, so it needn't be nearer the real one than the gap without."], "structure": {"cell": {"a": 4.617, "b": 14.915, "c": 11.796}, "sites": [["Tl", "4c", 0, 0.2473, 0.25], ["Pb", "4a", 0, 0, 0], ["I", "4c", 0, 0.919, 0.25], ["I", "8f", 0, 0.356, 0.5583]], "relaxed_in": "r²SCAN+rVV10", "starting_structure": "a measured one from the Crystallography Open Database", "slab": {"atoms": 30, "thickness_A": 22.4, "surface_cell": {"a": 4.62, "b": 11.8, "gamma": 90.0}}}, "values": {"surface_energy_J_per_m2": 0.24, "ionisation_energy_eV": 5.53, "electron_affinity_eV": 3.09, "ionisation_energy_hse06_eV": 5.71, "electron_affinity_hse06_eV": 2.95, "gap_at_face_eV": 2.44, "tensile_surface_stress_averaged_over_directions_N_per_m": -0.2, "outer_atoms_move_out_from_slab_middle_A": {"Tl": -0.59}}, "ground_state": {"method": "r²SCAN+rVV10", "program": "dft", "energy_above_hull_meV_per_atom": 0, "magnetic_order": "none"}, "notes_on_the_results": {"notes": ["The values leave out spin–orbit coupling, which takes the crystal's gap from 2.44 to 1.65 eV, and can move both band edges.", "Another cut of this face gives 0.22 J/m².", "The remaining notes are on the crystal's structure and ground state.", "An estimate puts this formula's other structure higher. It rests on a stored DFT result in the DFT code's r²SCAN, shifted by a fit to the scale of the DFT code's r²SCAN+rVV10. Only the shift depends on a structure that a learned potential relaxed."]}, "run_times": {"this_property": ["The learned potential PET-OMat, first guess at the structure, which DFT may not use (10 atoms): 10 s on 4 vCPUs (AMD EPYC).", "The learned potential PET-OMat, screening and relaxations of candidate slabs, 3 runs (at most 128 atoms): from 35 s (1 face) to 5.3 min (14 faces) on 16 vCPUs, summing to 7.1 min.", "r²SCAN+rVV10 relaxation in a fixed cell, 10 runs (cell with vacuum): from 14 s (10 atoms, 16 k-points, 6 steps) to 1.9 min (40 atoms, 8 k-points, 5 steps) on 16 vCPUs, summing to 7.0 min.", "r²SCAN+rVV10 single point, 10 runs: from 8 s (20 atoms, 24 k-points) to 51 s (60 atoms, 6 k-points, cell with vacuum) on 16 vCPUs, summing to 4.3 min.", "r²SCAN+rVV10 single point, 11 runs: from 12 s (10 atoms, 45 k-points) to 50 s (20 atoms, 10 k-points, cell with vacuum) on 4 vCPUs (AMD EPYC), summing to 4.5 min.", "r²SCAN+rVV10 single point with band energies, 5 runs (cell with vacuum): from 43 s (30 atoms, 10 k-points, bands at 18 k-points) to 2.0 min (40 atoms, 10 k-points, bands at 18 k-points) on 16 vCPUs, summing to 6.5 min.", "r²SCAN+rVV10 single point with band energies (10 atoms, 24 k-points, bands at 1 k-point): 9 s on 4 vCPUs (AMD EPYC).", "HSE06 single point with band energies (10 atoms, 24 k-points, bands at 2 k-points): 20 s on 16 vCPUs (AMD EPYC).", "HSE06 single point, 5 runs (cell with vacuum): from 24 s (10 atoms, 9 k-points) to 2.8 min (40 atoms, 4 k-points) on 16 vCPUs, summing to 5.8 min.", "Together these used 8.6 vCPU-hours.", "These runs were for 5 cuts of its faces together."]}}